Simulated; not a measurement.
{"material": "amorphous Si₀.₆Ho₀.₄O₁.₈ on monolayer MoTe₂", "family": "amorphous insulators on monolayer channels", "design": {"channel": "MoTe2", "host": "Si", "guest": "Ho", "share": 0.4, "nitrogen": 0}, "what": "one periodic stack of amorphous Si₀.₆Ho₀.₄O₁.₈ and monolayer MoTe₂, with two interfaces", "formula": "Ho22Mo12H8O103Si33Te24", "method": "A stack is periodic, with one perfect trigonal prismatic sheet of 12 formula units between the two faces of a film of the insulator. The film was melted and quenched alone by the learned potential PET-MAD, with every mass set to 25 u, and four hydrogens on each face, which extra anions balance (two H₂O in an oxide). Restraints kept it within 21 Å, the anions apart, and each hydrogen on an anion near its face. That potential, with D3's dispersion, laid the sheet on the film and set the stack's height. Then r²SCAN+rVV10 relaxed its atoms for up to about eight steps at Γ, and r²SCAN at one other k-point lined up the sheet and the film's middle by the potentials at their atoms. The insulator's edges are medians over 6 cells of the glass alone, which PET-MAD quenched and r²SCAN relaxed. They are from PBE0 with 1/ε∞ of exact exchange, in one snapshot of PET-MAD's zero-point and 300 K vibrations. The sheet is cut from the 2H crystal, as r²SCAN+rVV10 relaxes that. Its edges are the free sheet's in HSE06, each moved as spin–orbit coupling moves r²SCAN's. The code is our DFT code, but for the crystal, the spin–orbit shifts and the glass's ε∞, which are VASP's.", "check_against_measurements": {"summary": "This method failed its check, against 20 barriers for holes by photoemission on MoS₂ and WS₂ of one or more layers. A change of insulator was 1.31 eV off (root mean square), where 0.5 was allowed and predicting no change gives 1.28. The values were 1.0 eV off, and the worst, one each of TiO₂ and ZnO, 2.5 eV. Three changes of channel on silica were 0.95 eV off, against 0.57. Six conduction edges by internal photoemission were from 0.4 eV too low to 1.4 eV too high. These figures are from before hydrogen was tethered to the anions in the melt. The channel's gap, which the barrier for electrons subtracts, is unchecked, as are the density, the permittivity and the bonds.", "properties": {}}, "known_limit": "Where our DFT code holds a lanthanide's 4f shell in the core, it uses pslibrary's PAW files with an added f projector. That projector was set by agreement with VASP, so a repeat in VASP isn't wholly independent.", "caveats": ["The barriers rest on the dipoles of the film's faces, which the potential and the assumed amount of hydrogen set, and the standard errors leave that out. The potential feels no long-range field, and nothing keeps a film unpolarised. So a stack's barriers are for the film's middle, between faces whose own can differ by 2 eV. An insulator that is grown on a sheet may meet it quite differently, and its screening of the sheet's gap isn't included.", "A stack has a gap if r²SCAN gives it over 0.3 eV at its one k-point. The others are averaged in, and the mean is unsound if they are the majority.", "The learned potential treated Ho as Y. DFT has Ho with its 4f shell in the core, so the edges leave out any 4f levels.", "By our own rule, a cell is partly crystallised if its cations' strongest Bragg peak is over half a perfect crystal's. Glassy ones have 0.15 to 0.4 of it, and some lie between.", "The hybrid's gaps of these glasses can miss those of real films by about 2 eV either way. Silica's is 9.9 eV against a measured 8.9 (Afanas'ev and Stesmans, 2000).", "The quick quench leaves defects in some films, such as molecules of water, or silicon with under four anions."], "against_photoemission": "This very pair wasn't compared. In the check's SiO₂ on multilayer MoTe₂, the insulator's conduction edge over the channel's valence edge is 0.28 eV below one group's measured value. This design may miss by another amount.", "this_stack": {"electron_barrier_ev": 2.683, "hole_barrier_ev": 3.657, "r2scan_gap_at_one_k_point_ev": 1.521}, "mean_of_all_stacks": {"electron_barrier_ev": 2.459, "hole_barrier_ev": 3.882, "percent_with_a_gap": 93.75}, "partly_crystallised": false, "strongest_bragg_peak_of_the_cations": 0.208, "closest_pair_across_without_hydrogen": {"atoms": "Te–O", "angstrom": 3.11}, "hydrogens_on_no_anion": 0, "oxygens_with_two_or_more_hydrogens": 0, "silicons_with_under_four_anions": 0, "quench_ps": 14.1, "structure_from_learned_potential": {"lattice_angstrom": [[12.271, 0.0, 0.0], [-6.135, 10.627, 0.0], [0.0, 0.0, 27.235]], "sites_fractional": [["Mo", 0.1547, 0.6536, 0.0665], ["Te", 0.8223, 0.3221, 0.9998], ["Te", 0.8219, 0.3209, 0.132], ["Mo", 0.3208, 0.9867, 0.0653], ["Te", 0.989, 0.6541, 0.0003], ["Te", 0.9889, 0.6557, 0.1323], ["Mo", 0.1558, 0.154, 0.0651], ["Te", 0.8218, 0.8199, 0.9996], ["Te", 0.8234, 0.8232, 0.1315], ["Mo", 0.3219, 0.4877, 0.0666], ["Te", 0.9891, 0.1549, 0.9993], ["Te", 0.9873, 0.1524, 0.1298], ["Mo", 0.489, 0.8212, 0.0661], ["Te", 0.1559, 0.4876, 0.0002], ["Te", 0.154, 0.4862, 0.1323], ["Mo", 0.4884, 0.3224, 0.067], ["Te", 0.1555, 0.9875, 0.999], ["Te", 0.1559, 0.9883, 0.1316], ["Mo", 0.6553, 0.6556, 0.0663], ["Te", 0.3231, 0.3221, 0.0002], ["Te", 0.3199, 0.3195, 0.1325], ["Mo", 0.8209, 0.9874, 0.0645], ["Te", 0.4882, 0.6536, 0.0001], ["Te", 0.4883, 0.6547, 0.1326], ["Mo", 0.6561, 0.1548, 0.0655], ["Te", 0.3209, 0.8186, 0.0006], ["Te", 0.322, 0.8216, 0.132], ["Mo", 0.8227, 0.4885, 0.0662], ["Te", 0.4895, 0.1584, 0.0013], ["Te", 0.487, 0.151, 0.1304], ["Mo", 0.9895, 0.8219, 0.0657], ["Te", 0.6553, 0.4881, 0.0008], ["Te", 0.656, 0.4892, 0.1321], ["Mo", 0.9884, 0.321, 0.0655], ["Te", 0.6538, 0.9882, 0.9989], ["Te", 0.6559, 0.9881, 0.1312], ["O", 0.3696, 0.9012, 0.6268], ["O", 0.8787, 0.7486, 0.2592], ["Si", 0.1295, 0.3678, 0.6569], ["Si", 0.0101, 0.5999, 0.7851], ["O", 0.1873, 0.5737, 0.5458], ["O", 0.6713, 0.7239, 0.6886], ["O", 0.1619, 0.8616, 0.3208], ["Si", 0.3044, 0.6991, 0.5186], ["O", 0.2, 0.9797, 0.4083], ["O", 0.9376, 0.2095, 0.7664], ["Si", 0.3458, 0.3416, 0.3098], ["O", 0.5209, 0.2002, 0.4079], ["Ho", 0.5299, 0.6589, 0.4285], ["O", 0.0502, 0.4575, 0.4305], ["Si", 0.9165, 0.1122, 0.2731], ["O", 0.03, 0.9256, 0.4804], ["O", 0.2257, 0.7564, 0.492], ["O", 0.2521, 0.684, 0.27], ["O", 0.2489, 0.2227, 0.5145], ["O", 0.6422, 0.5402, 0.4231], ["O", 0.9576, 0.9111, 0.3869], ["Ho", 0.7406, 0.0391, 0.4047], ["O", 0.05, 0.4939, 0.7986], ["O", 0.0897, 0.3376, 0.5059], ["O", 0.3569, 0.5744, 0.8532], ["O", 0.8527, 0.6255, 0.3389], ["O", 0.2166, 0.349, 0.306], ["O", 0.662, 0.3648, 0.4752], ["O", 0.0145, 0.5911, 0.6341], ["Ho", 0.8306, 0.3373, 0.7789], ["O", 0.4443, 0.0276, 0.9047], ["O", 0.0556, 0.8319, 0.6213], ["O", 0.0286, 0.2263, 0.676], ["O", 0.7587, 0.9564, 0.332], ["Si", 0.986, 0.3331, 0.4641], ["O", 0.9648, 0.0893, 0.8385], ["Si", 0.6214, 0.23, 0.3608], ["O", 0.7813, 0.1111, 0.6903], ["Si", 0.0525, 0.188, 0.798], ["O", 0.8607, 0.522, 0.7908], ["Ho", 0.4189, 0.0417, 0.6812], ["O", 0.0983, 0.1242, 0.7549], ["O", 0.0973, 0.5746, 0.3457], ["O", 0.2839, 0.8787, 0.753], ["O", 0.091, 0.7341, 0.813], ["O", 0.0527, 0.0413, 0.5806], ["O", 0.1246, 0.1316, 0.4316], ["Ho", 0.9265, 0.5291, 0.3904], ["O", 0.934, 0.6581, 0.5574], ["Si", 0.447, 0.1937, 0.268], ["Ho", 0.2653, 0.2068, 0.6926], ["Si", 0.5743, 0.2156, 0.4644], ["Si", 0.0112, 0.9646, 0.731], ["Si", 0.7643, 0.2069, 0.5145], ["O", 0.3854, 0.1572, 0.7394], ["O", 0.6473, 0.8553, 0.4305], ["O", 0.6542, 0.8459, 0.878], ["O", 0.6483, 0.4181, 0.6011], ["Si", 0.8119, 0.7551, 0.6753], ["Si", 0.8796, 0.6276, 0.2792], ["O", 0.9616, 0.216, 0.3184], ["O", 0.5546, 0.4575, 0.7062], ["O", 0.8323, 0.6402, 0.6515], ["O", 0.9091, 0.8117, 0.721], ["Si", 0.1103, 0.5836, 0.287], ["Ho", 0.8314, 0.8129, 0.3305], ["O", 0.0807, 0.4438, 0.2678], ["O", 0.671, 0.8037, 0.2552], ["O", 0.3879, 0.6351, 0.3721], ["O", 0.0835, 0.7322, 0.4106], ["O", 0.8663, 0.8675, 0.6335], ["O", 0.3984, 0.4188, 0.4648], ["O", 0.6264, 0.6034, 0.7942], ["O", 0.5425, 0.2484, 0.3158], ["Ho", 0.6879, 0.3985, 0.6781], ["O", 0.6817, 0.5657, 0.5187], ["O", 0.0887, 0.3693, 0.6007], ["Ho", 0.3432, 0.8793, 0.2962], ["Si", 0.9593, 0.6799, 0.6141], ["O", 0.4145, 0.5257, 0.7501], ["O", 0.3157, 0.8473, 0.3786], ["O", 0.5763, 0.5934, 0.5998], ["O", 0.4593, 0.9381, 0.8201], ["Si", 0.4504, 0.8346, 0.6147], ["O", 0.3329, 0.2238, 0.2768], ["Si", 0.5246, 0.4893, 0.7623], ["O", 0.0319, 0.2178, 0.238], ["Ho", 0.6217, 0.4834, 0.3441], ["Si", 0.6058, 0.5028, 0.5692], ["Si", 0.0192, 0.9436, 0.6234], ["Si", 0.0131, 0.5265, 0.6856], ["Si", 0.0829, 0.3203, 0.2843], ["O", 0.741, 0.4974, 0.2663], ["O", 0.6012, 0.9436, 0.6201], ["O", 0.672, 0.2181, 0.5544], ["O", 0.8779, 0.3428, 0.4961], ["O", 0.0538, 0.6337, 0.7271], ["Ho", 0.0432, 0.1167, 0.5102], ["Ho", 0.6476, 0.8932, 0.699], ["O", 0.38, 0.7239, 0.7747], ["Si", 0.4973, 0.2443, 0.7778], ["Si", 0.9131, 0.1387, 0.7126], ["O", 0.26, 0.9625, 0.838], ["Si", 0.6768, 0.9309, 0.2823], ["O", 0.4486, 0.1637, 0.4964], ["O", 0.7424, 0.1864, 0.8366], ["O", 0.9483, 0.9966, 0.2789], ["O", 0.534, 0.2917, 0.224], ["Si", 0.1849, 0.8544, 0.378], ["O", 0.1158, 0.4748, 0.6882], ["O", 0.5288, 0.8736, 0.2886], ["O", 0.8631, 0.586, 0.4574], ["O", 0.4485, 0.7347, 0.6555], ["O", 0.3901, 0.3322, 0.3647], ["Ho", 0.2385, 0.5139, 0.7863], ["O", 0.5977, 0.1965, 0.6489], ["O", 0.8194, 0.1296, 0.5428], ["Si", 0.1778, 0.8753, 0.7917], ["Ho", 0.4707, 0.6558, 0.3031], ["O", 0.5054, 0.946, 0.7242], ["O", 0.4724, 0.3577, 0.7929], ["O", 0.7337, 0.3742, 0.3693], ["Ho", 0.7283, 0.1372, 0.6153], ["Ho", 0.0369, 0.7467, 0.4924], ["O", 0.4607, 0.4729, 0.2888], ["Ho", 0.4717, 0.572, 0.6638], ["O", 0.9952, 0.6034, 0.2653], ["Si", 0.0694, 0.982, 0.4244], ["O", 0.4888, 0.167, 0.8282], ["O", 0.6544, 0.1216, 0.3571], ["O", 0.4034, 0.0517, 0.257], ["Ho", 0.5427, 0.7101, 0.8162], ["O", 0.2673, 0.3846, 0.6647], ["Ho", 0.3328, 0.222, 0.4341], ["O", 0.3023, 0.4457, 0.5535], ["O", 0.0887, 0.0164, 0.6765], ["Si", 0.713, 0.5151, 0.4683], ["O", 0.7749, 0.0567, 0.2502], ["Si", 0.4095, 0.0233, 0.8472], ["Ho", 0.7659, 0.0184, 0.8345], ["Ho", 0.4953, 0.2188, 0.5784], ["O", 0.1657, 0.3233, 0.8093], ["O", 0.3533, 0.1569, 0.6378], ["Ho", 0.2408, 0.653, 0.4114], ["O", 0.6353, 0.2914, 0.7534], ["Si", 0.4086, 0.8647, 0.7671], ["O", 0.9215, 0.1896, 0.4441], ["O", 0.6636, 0.1477, 0.4665], ["O", 0.4123, 0.7755, 0.5595], ["O", 0.8738, 0.4052, 0.6965], ["O", 0.6628, 0.8886, 0.779], ["Si", 0.1665, 0.4358, 0.5509], ["O", 0.6277, 0.6685, 0.3458], ["O", 0.3637, 0.6565, 0.474], ["O", 0.1019, 0.9328, 0.7664], ["Si", 0.3515, 0.3703, 0.5194], ["O", 0.4679, 0.3784, 0.552], ["O", 0.8897, 0.9978, 0.722], ["H", 0.6116, 0.2907, 0.2205], ["H", 0.7006, 0.4903, 0.2352], ["H", 0.0189, 0.0036, 0.2607], ["H", 0.7402, 0.802, 0.2385], ["H", 0.6654, 0.1806, 0.8484], ["H", 0.3415, 0.5046, 0.874], ["H", 0.4061, 0.9467, 0.9209], ["H", 0.6495, 0.8259, 0.9123]]}, "structure_after_r2scan": {"lattice_angstrom": [[12.271, 0.0, 0.0], [-6.135, 10.627, 0.0], [0.0, 0.0, 27.235]], "sites_fractional": [["Mo", 0.0681, 0.6173, 0.0648], ["Te", 0.7316, 0.2845, 0.9983], ["Te", 0.7354, 0.2855, 0.1292], ["Mo", 0.229, 0.9499, 0.0651], ["Te", 0.9002, 0.6188, 0.9995], ["Te", 0.9, 0.6183, 0.1303], ["Mo", 0.0682, 0.1178, 0.0647], ["Te", 0.7334, 0.7848, 0.9994], ["Te", 0.7343, 0.7858, 0.1309], ["Mo", 0.23, 0.4503, 0.0652], ["Te", 0.8997, 0.1175, 0.9986], ["Te", 0.8999, 0.1183, 0.1294], ["Mo", 0.4002, 0.7872, 0.0657], ["Te", 0.0674, 0.4523, 0.9977], ["Te", 0.0653, 0.4511, 0.1316], ["Mo", 0.4005, 0.2904, 0.0657], ["Te", 0.0668, 0.9521, 0.9979], ["Te", 0.0662, 0.9525, 0.1321], ["Mo", 0.5677, 0.6181, 0.0651], ["Te", 0.2333, 0.2863, 0.9988], ["Te", 0.2324, 0.2854, 0.1316], ["Mo", 0.7313, 0.9507, 0.065], ["Te", 0.3992, 0.6186, 0.0001], ["Te", 0.3995, 0.6183, 0.131], ["Mo", 0.5665, 0.1173, 0.0648], ["Te", 0.2338, 0.786, 0.9989], ["Te", 0.2323, 0.7852, 0.1316], ["Mo", 0.7305, 0.4513, 0.0646], ["Te", 0.3977, 0.1213, 0.0007], ["Te", 0.3975, 0.1181, 0.13], ["Mo", 0.902, 0.7881, 0.065], ["Te", 0.5657, 0.4524, 0.9981], ["Te", 0.5674, 0.4545, 0.1319], ["Mo", 0.9017, 0.2872, 0.0638], ["Te", 0.5669, 0.9511, 0.9994], ["Te", 0.5665, 0.9523, 0.1321], ["O", 0.3928, 0.9163, 0.6269], ["O", 0.8941, 0.7547, 0.262], ["Si", 0.151, 0.3786, 0.6568], ["Si", 0.0326, 0.6096, 0.7847], ["O", 0.2061, 0.5807, 0.546], ["O", 0.691, 0.736, 0.6888], ["O", 0.1813, 0.8667, 0.322], ["Si", 0.3222, 0.7066, 0.5185], ["O", 0.2189, 0.9845, 0.4095], ["O", 0.9601, 0.2208, 0.7657], ["Si", 0.3647, 0.3435, 0.3088], ["O", 0.5374, 0.2081, 0.4088], ["Ho", 0.5471, 0.6645, 0.4292], ["O", 0.0661, 0.4648, 0.4315], ["Si", 0.9316, 0.1169, 0.2716], ["O", 0.0478, 0.9301, 0.4808], ["O", 0.2416, 0.7615, 0.4918], ["O", 0.2637, 0.6903, 0.2699], ["O", 0.2646, 0.2281, 0.5148], ["O", 0.6581, 0.5444, 0.4243], ["O", 0.9756, 0.9135, 0.3871], ["Ho", 0.7539, 0.0432, 0.4074], ["O", 0.0745, 0.5042, 0.7959], ["O", 0.1059, 0.3434, 0.5059], ["O", 0.3816, 0.5955, 0.852], ["O", 0.8655, 0.6315, 0.3411], ["O", 0.2353, 0.3493, 0.301], ["O", 0.6775, 0.3704, 0.477], ["O", 0.0344, 0.6019, 0.6334], ["Ho", 0.8534, 0.3476, 0.7774], ["O", 0.4735, 0.0434, 0.9034], ["O", 0.0737, 0.8412, 0.6207], ["O", 0.0514, 0.2371, 0.6761], ["O", 0.7724, 0.9601, 0.3367], ["Si", 0.0014, 0.339, 0.4644], ["O", 0.9906, 0.1015, 0.8371], ["Si", 0.6403, 0.2377, 0.3625], ["O", 0.8027, 0.1208, 0.6899], ["Si", 0.0776, 0.201, 0.7968], ["O", 0.8835, 0.5297, 0.792], ["Ho", 0.4415, 0.0563, 0.6809], ["O", 0.1228, 0.1367, 0.7536], ["O", 0.1142, 0.5797, 0.3467], ["O", 0.3055, 0.891, 0.7522], ["O", 0.1135, 0.7442, 0.8124], ["O", 0.0698, 0.0502, 0.5799], ["O", 0.1412, 0.1351, 0.4319], ["Ho", 0.9445, 0.5376, 0.3907], ["O", 0.9499, 0.6656, 0.5571], ["Si", 0.474, 0.199, 0.2685], ["Ho", 0.2846, 0.2172, 0.6917], ["Si", 0.5894, 0.2217, 0.4654], ["Si", 0.0334, 0.9755, 0.7307], ["Si", 0.7797, 0.2141, 0.5153], ["O", 0.408, 0.1743, 0.7381], ["O", 0.6623, 0.8592, 0.4328], ["O", 0.6807, 0.8619, 0.8752], ["O", 0.6651, 0.4245, 0.6011], ["Si", 0.8313, 0.7653, 0.6757], ["Si", 0.8914, 0.631, 0.2811], ["O", 0.982, 0.2202, 0.3172], ["O", 0.5806, 0.473, 0.7062], ["O", 0.8508, 0.6498, 0.6515], ["O", 0.9304, 0.8223, 0.7209], ["Si", 0.1244, 0.5874, 0.2877], ["Ho", 0.8443, 0.8175, 0.3318], ["O", 0.0981, 0.4486, 0.2684], ["O", 0.6891, 0.8077, 0.2611], ["O", 0.4041, 0.6386, 0.3739], ["O", 0.0993, 0.737, 0.4113], ["O", 0.8857, 0.8779, 0.634], ["O", 0.4138, 0.4218, 0.464], ["O", 0.6498, 0.6206, 0.7938], ["O", 0.5646, 0.26, 0.3174], ["Ho", 0.7072, 0.4078, 0.6774], ["O", 0.6989, 0.5731, 0.5194], ["O", 0.1087, 0.3772, 0.6006], ["Ho", 0.3601, 0.8806, 0.2981], ["Si", 0.9771, 0.6893, 0.6137], ["O", 0.4374, 0.5376, 0.7499], ["O", 0.3319, 0.8485, 0.3801], ["O", 0.5917, 0.5987, 0.6006], ["O", 0.4809, 0.9488, 0.8188], ["Si", 0.4712, 0.8473, 0.6145], ["O", 0.3621, 0.2335, 0.2738], ["Si", 0.5497, 0.5042, 0.7623], ["O", 0.0428, 0.2211, 0.2351], ["Ho", 0.6399, 0.4887, 0.3461], ["Si", 0.6222, 0.5093, 0.5695], ["Si", 0.0382, 0.9533, 0.623], ["Si", 0.0329, 0.5373, 0.6849], ["Si", 0.1004, 0.3235, 0.2817], ["O", 0.7499, 0.5042, 0.2709], ["O", 0.6226, 0.9559, 0.6192], ["O", 0.6877, 0.2256, 0.5553], ["O", 0.8938, 0.3492, 0.4967], ["O", 0.0717, 0.6443, 0.7263], ["Ho", 0.0619, 0.1227, 0.5091], ["Ho", 0.6676, 0.9053, 0.6978], ["O", 0.4047, 0.7369, 0.7721], ["Si", 0.5207, 0.2579, 0.777], ["Si", 0.9348, 0.1492, 0.7122], ["O", 0.2826, 0.9726, 0.838], ["Si", 0.6916, 0.9351, 0.2868], ["O", 0.4638, 0.1696, 0.4975], ["O", 0.7698, 0.1988, 0.8351], ["O", 0.9568, 0.9972, 0.2781], ["O", 0.5679, 0.2886, 0.2239], ["Si", 0.2029, 0.8588, 0.3792], ["O", 0.1358, 0.486, 0.687], ["O", 0.5429, 0.8728, 0.2934], ["O", 0.8806, 0.5914, 0.458], ["O", 0.4716, 0.7481, 0.6555], ["O", 0.3981, 0.3272, 0.3647], ["Ho", 0.2646, 0.5277, 0.7867], ["O", 0.6172, 0.2072, 0.649], ["O", 0.8349, 0.1379, 0.5444], ["Si", 0.2, 0.8864, 0.7916], ["Ho", 0.491, 0.6594, 0.3062], ["O", 0.5275, 0.9598, 0.7226], ["O", 0.5013, 0.3739, 0.7933], ["O", 0.7531, 0.3809, 0.3723], ["Ho", 0.7472, 0.1482, 0.6157], ["Ho", 0.054, 0.7517, 0.4924], ["O", 0.4823, 0.4788, 0.2922], ["Ho", 0.4928, 0.5848, 0.6649], ["O", 0.0043, 0.6022, 0.2677], ["Si", 0.0869, 0.9854, 0.4246], ["O", 0.509, 0.1778, 0.8265], ["O", 0.6709, 0.1274, 0.3591], ["O", 0.429, 0.0553, 0.2613], ["Ho", 0.567, 0.7276, 0.815], ["O", 0.2895, 0.3967, 0.665], ["Ho", 0.3484, 0.2259, 0.4341], ["O", 0.3205, 0.4523, 0.5527], ["O", 0.11, 0.0269, 0.6758], ["Si", 0.7301, 0.5208, 0.4692], ["O", 0.7855, 0.0596, 0.2536], ["Si", 0.4328, 0.035, 0.8464], ["Ho", 0.7934, 0.0319, 0.8324], ["Ho", 0.5131, 0.2269, 0.5782], ["O", 0.1903, 0.3372, 0.8072], ["O", 0.3737, 0.1681, 0.6377], ["Ho", 0.2568, 0.6555, 0.4118], ["O", 0.6582, 0.3029, 0.7522], ["Si", 0.431, 0.8775, 0.7655], ["O", 0.9363, 0.1949, 0.4447], ["O", 0.6791, 0.154, 0.4675], ["O", 0.4288, 0.785, 0.5598], ["O", 0.8932, 0.4156, 0.6957], ["O", 0.6846, 0.9037, 0.7771], ["Si", 0.1848, 0.4426, 0.5504], ["O", 0.6435, 0.6734, 0.3495], ["O", 0.3813, 0.6626, 0.4743], ["O", 0.1229, 0.9435, 0.7667], ["Si", 0.3684, 0.3753, 0.519], ["O", 0.4853, 0.3846, 0.5516], ["O", 0.9124, 0.009, 0.7224], ["H", 0.6167, 0.2538, 0.21], ["H", 0.709, 0.4509, 0.2425], ["H", 0.0219, 0.994, 0.2593], ["H", 0.7548, 0.8067, 0.2414], ["H", 0.7, 0.1973, 0.8522], ["H", 0.3668, 0.5384, 0.8787], ["H", 0.4466, 0.9629, 0.9187], ["H", 0.6919, 0.841, 0.9082]]}, "definitions": "The barrier for holes is the channel's valence edge less the insulator's, and that for electrons is the insulator's conduction edge less the channel's. By our own rule, the glass's valence edge passes over one filled level for every 20 anions, which in oxides usually puts it 0.2 to 0.7 eV under the highest, and with nitrogen can put it further. Its conduction edge passes over up to as many empty levels that are spread over fewer than ten atoms.", "run_times": ["r²SCAN and HSE06 on the channel in our DFT code, 2 runs (3 to 12 atoms): 17 to 235 s each on 16 vCPUs (AMD EPYC, Intel Xeon).", "melt, quench and vibrations of the glass with PET-MAD, 6 runs (112 atoms): 2,403 to 2,603 s each on 4 vCPUs (AMD EPYC).", "r²SCAN relaxation of the glass in our DFT code, 6 runs (112 atoms): 119 to 552 s each on 16 vCPUs (AMD EPYC, Intel Xeon).", "levels of the glass in our DFT code, once with HSE06 and twice with dielectric-dependent PBE0, 6 runs (112 atoms): 223 to 451 s each on 16 vCPUs (AMD EPYC, Intel Xeon).", "melt and quench of the film with PET-MAD, 16 runs (166 atoms): 2,408 to 3,387 s each on 4 vCPUs (AMD EPYC).", "relaxation of the sheet on the film with PET-MAD and D3, 16 runs (202 atoms): 438 to 1,472 s each on 4 vCPUs (AMD EPYC).", "r²SCAN+rVV10 relaxation of the stack in our DFT code, 16 runs (202 atoms): 120 to 511 s each on 16 vCPUs (AMD EPYC, Intel Xeon)."]}